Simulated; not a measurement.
{"material": "amorphous Al₆₀B₄₀ oxide", "nominal_atomic_percent": {"Al": 24.0, "B": 16.0, "O": 60.0}, "how_its_cells_were_made": "The learned potential PET-MAD-S 1.6 cooled 6 melts of about 100 atoms (starting temperature 3000 to 3700 K) at 83 to 100 K/ps, with its pressure corrected to DFT's, to 45% of their starting temperature, and then to 300 K in a few ps. VASP, in r²SCAN+rVV10 without spin, then relaxed each glass's atoms and volume at 0 K. Springs kept the hot anions from pairing. So fast a quench leaves more disorder than a real glass has, and the composition may really crystallise or unmix.", "cell": "Number 5 of 6. One cell's values scatter about the glass's.", "atoms_in_the_cell": {"Al": 24, "B": 16, "O": 60}, "structure": {"method": "A learned potential's quench, last relaxed in r²SCAN+rVV10 by our DFT code.", "cubic_cell_side_angstrom": 10.451, "positions_angstrom": {"Al": [[9.8, 6.16, 2.05], [3.74, 2.75, 4.05], [1.33, 6.54, 4.3], [4.31, 10.21, 3.2], [2.49, 1.74, 6.9], [6.42, 4.38, 4.8], [2.22, 9.94, 9.04], [3.42, 7.26, 8.12], [9.9, 0.33, 10.12], [8.4, 9.39, 5.07], [7.44, 7.01, 10.41], [1.99, 8.95, 6.19], [7.39, 9.8, 9.48], [10.0, 8.53, 7.83], [4.92, 0.92, 0.63], [0.17, 3.0, 8.48], [1.88, 1.8, 0.55], [1.16, 5.0, 7.15], [8.87, 2.99, 4.93], [9.09, 0.74, 7.25], [9.55, 2.93, 1.95], [4.67, 8.82, 0.12], [6.73, 1.42, 3.17], [5.01, 7.77, 5.66]], "B": [[9.3, 5.83, 8.48], [9.67, 5.41, 4.95], [5.15, 2.42, 6.35], [6.93, 5.53, 2.24], [6.68, 0.54, 6.69], [9.2, 8.68, 1.09], [9.23, 0.05, 2.63], [4.91, 6.34, 1.25], [4.19, 5.45, 4.63], [6.31, 8.99, 3.81], [1.75, 0.45, 4.48], [0.92, 2.4, 3.38], [7.6, 1.87, 0.63], [0.95, 4.35, 0.48], [6.1, 7.72, 7.97], [2.34, 6.01, 1.58]], "O": [[5.94, 3.48, 6.29], [2.97, 5.94, 4.6], [2.06, 5.13, 0.55], [7.91, 8.63, 0.66], [5.65, 5.3, 1.67], [8.09, 0.83, 10.33], [2.89, 0.88, 8.31], [10.03, 7.65, 1.18], [3.31, 8.56, 9.47], [7.15, 5.27, 3.5], [9.77, 6.2, 3.83], [8.35, 5.85, 9.41], [6.42, 10.08, 3.0], [4.65, 4.25, 4.06], [7.25, 8.24, 4.38], [8.64, 4.69, 5.45], [6.99, 8.09, 8.96], [4.23, 9.88, 1.47], [5.66, 10.17, 9.93], [0.7, 2.07, 1.87], [10.09, 3.25, 3.62], [5.48, 1.16, 6.78], [1.15, 8.08, 5.02], [4.94, 8.76, 4.15], [1.27, 8.99, 7.86], [6.37, 1.73, 1.3], [10.01, 1.4, 8.65], [0.51, 5.37, 5.55], [1.39, 6.33, 2.49], [5.26, 6.07, 5.27], [3.56, 1.94, 0.62], [1.24, 0.27, 10.31], [7.26, 2.8, 4.16], [7.28, 0.28, 5.49], [7.94, 6.09, 1.49], [2.65, 10.39, 3.65], [10.11, 4.67, 8.23], [1.96, 0.29, 5.88], [9.33, 9.67, 3.65], [6.23, 8.33, 6.78], [9.3, 9.43, 9.16], [5.58, 7.34, 0.55], [3.6, 6.58, 1.56], [1.47, 3.18, 7.27], [8.61, 1.27, 2.64], [3.77, 2.47, 5.89], [4.86, 1.48, 3.49], [1.01, 3.21, 10.1], [2.27, 6.03, 7.89], [0.71, 1.23, 4.17], [9.43, 9.56, 6.5], [9.71, 10.0, 1.37], [9.33, 2.13, 6.32], [9.7, 6.87, 7.7], [3.54, 8.22, 6.57], [10.28, 4.58, 1.25], [7.43, 0.34, 7.85], [8.32, 2.99, 0.74], [5.11, 6.84, 8.28], [2.15, 3.03, 3.55]]}}, "density": {"method": "The volume that VASP's r²SCAN+rVV10 gave after the learned potential's quench.", "known_error": "It was 4% from the measured density (root mean square) in 45 oxide glasses and dense films.", "g_per_cm3": 2.59}, "thermal_conductivity": {"method": "Calculated by the harmonic theory of Allen and Feldman, in r²SCAN+rVV10 without spin, by our plane-wave PAW DFT code. That relaxed the cell's atoms again at its volume, to 0.003 eV/Å, and found its force constants by perturbation theory, at 500 eV and Γ. They were interpolated to 4×4×4 wavevectors, with the long-ranged forces of the Born charges. A mode's diffusivity sums its couplings to the others by the heat flux, and we gave that sum's delta function a Gaussian's standard deviation of 1.7 meV, which is four spacings of the lower half of the modes. The modes have Bose–Einstein statistics, and the structure is frozen at every temperature. Anharmonicity, the long free paths of sound waves, any electrons' heat and a film's interfaces are left out.", "known_error": "It usually reads low, and it failed its check on films. For about 55 bulk oxide glasses at room temperature, it gave a median 0.8 of the measured value, and 0.65 to 1.1 for eight in ten. About a quarter of those were measured as diffusivities, which we multiplied by our own heat capacities. For 19 oxide and nitride films the median was 0.8 too, but that range was 0.5 to 1.6, and it predicted the changes between one laboratory's films no better than assuming none. In–Zn and In–Ga–Zn oxides read 0.45 to 0.75, and no oxide of Hf or Zr could be checked. Other temperatures are nearly unchecked, and the cold values can be much lower still, as Si₃N₄'s was at 100 K.", "cautions": ["Some of these results are doubtful; see the notes after them."], "at_300_k_w_per_m_k": 1.01, "along_x_y_and_z_at_300_k_w_per_m_k": [1.13, 0.945, 0.964], "by_temperature_w_per_m_k": {"100 K": 0.451, "150 K": 0.662, "200 K": 0.817, "250 K": 0.929, "300 K": 1.01, "400 K": 1.12, "500 K": 1.19, "600 K": 1.23}, "notes_on_the_results": {"cautions": ["In this cell, some interpolated modes away from Γ are imaginary, and are left out."]}}, "dielectric_response": {"method": "Perturbation theory in r²SCAN+rVV10 by our DFT code, on a shifted 2×2×2 mesh, with the ions' part from the harmonic modes at Γ. One soft mode can dominate that part in a cell.", "known_error": "These weren't themselves checked against measurements. In 356 oxide cells both constants were a median 2% above those of a method in VASP, whose static constant erred by about 25% against measured oxides. That one was 1.6 to 1.8 times too high for five of nine films with much La or Zr, and only 0.4 to 0.6 of the four highest measured constants, those of Nb₂O₅, SrTa₂O₆, LaLuO₃ and a bismuth borate.", "electronic_dielectric_constant": 2.51, "static_dielectric_constant": 6.86, "mean_born_charges_e": {"Al": 2.75, "B": 2.16, "O": -1.68}}, "run_times": ["r²SCAN+rVV10 relaxation, perturbation theory with a field and Allen–Feldman sums in our DFT code (100 atoms): 325 s on 16 vCPUs (AMD EPYC)."]}